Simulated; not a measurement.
{"formula": "Ti3SnO8", "space_group": "P2", "property": "Seebeck coefficient against doping and temperature", "of": {"carriers": "electrons"}, "method": {"name": "Boltzmann equation at a constant relaxation time, on r²SCAN's bands with spin–orbit coupling", "program": "The DFT code and BoltzTraP2 26.3.1"}, "notes": ["BoltzTraP2 interpolated the bands from 203 k-points that symmetry leaves distinct, and misses further points near the edges by about 1 meV.", "Each mass is that of one parabolic band with as many electrons and the same conductivity or Seebeck coefficient.", "The values without an axis are for grains of all orientations side by side. In so low a symmetry the axes are the conductivity's principal ones, which are found anew at each doping and temperature.", "While one sign of carrier conducts, the coefficient depends on how the relaxation time changes with energy, and not on its length. The second set of values has scattering in proportion to the density of states, which in doped crystals missed measurements by more, nearly always falling short, and sometimes had the wrong sign.", "Doping only moves the Fermi level in the static crystal's bands, which is crude at 10²¹ per cm³. Phonon drag and polarons are left out, and whether the crystal can be so doped or so heated isn't calculated.", "The remaining notes are on the crystal's structure and ground state.", "The gap in r²SCAN is typically 20 to 30% too narrow, by our tests."], "caution": "Some of these results are doubtful; see the notes after them.", "values": {"net_doping_per_cm3": [1e+18, 1e+19, 1e+20, 1e+21], "seebeck_coefficient_microvolt_per_K": {"300 K": [-578, -381, -192, -63], "600 K": [-678, -480, -287, -126], "900 K": [-746, -548, -352, -173]}, "seebeck_coefficient_with_scattering_by_density_of_states_microvolt_per_K": {"300 K": [-524, -328, -144, -7], "600 K": [-610, -412, -217, -45], "900 K": [-667, -468, -272, -88]}, "seebeck_coefficient_by_axis_microvolt_per_K": {"best conducting": {"300 K": [-577, -380, -191, -60], "600 K": [-674, -476, -282, -121], "900 K": [-740, -542, -346, -170]}, "second": {"300 K": [-575, -377, -188, -49], "600 K": [-660, -462, -267, -92], "900 K": [-712, -514, -317, -214]}, "third": {"300 K": [-590, -392, -204, -93], "600 K": [-720, -523, -330, -175], "900 K": [-794, -596, -400, -130]}}, "conductivity_over_relaxation_time_1e18_per_ohm_m_s": {"300 K": [0.016, 0.16, 1.6, 12], "600 K": [0.013, 0.13, 1.3, 10], "900 K": [0.01, 0.1, 0.99, 8.3]}, "conductivity_over_relaxation_time_by_axis_1e18_per_ohm_m_s": {"best conducting": {"300 K": [0.028, 0.28, 2.7, 21], "600 K": [0.023, 0.23, 2.2, 17], "900 K": [0.017, 0.17, 1.6, 14]}, "second": {"300 K": [0.013, 0.13, 1.3, 9.2], "600 K": [0.01, 0.1, 0.98, 6.9], "900 K": [0.0069, 0.068, 0.66, 6.3]}, "third": {"300 K": [0.0069, 0.069, 0.7, 6.6], "600 K": [0.007, 0.07, 0.7, 6.9], "900 K": [0.0066, 0.066, 0.66, 5.0]}}, "fermi_level_above_the_conduction_band_bottom_eV": {"300 K": [-0.11, -0.05, 0.02, 0.16], "600 K": [-0.28, -0.16, -0.04, 0.12], "900 K": [-0.49, -0.31, -0.13, 0.08]}, "conductivity_mass_in_electron_masses": {"300 K": [1.8, 1.8, 1.8, 2.3], "600 K": [2.1, 2.1, 2.2, 2.7], "900 K": [2.8, 2.8, 2.9, 3.4]}, "seebeck_mass_in_electron_masses": {"300 K": [1.9, 1.9, 1.9, 2.1], "600 K": [2.1, 2.1, 2.1, 2.4], "900 K": [2.4, 2.4, 2.4, 2.5]}, "highest_power_factor_over_relaxation_time_1e10_W_per_m_K2_s": {"300 K": 6.2, "600 K": 16, "900 K": 25}, "doping_at_that_power_factor_per_cm3": {"300 K": 2e+20, "600 K": 8e+20, "900 K": 1e+21}, "seebeck_coefficient_at_that_power_factor_microvolt_per_K": {"300 K": -140, "600 K": -138, "900 K": -173}, "gap_of_these_bands_eV": 2.85}, "structure": {"cell": {"a": 4.599, "b": 5.589, "c": 4.97, "beta": 90.49}, "sites": [["Ti", "1a", 0, 0, 0], ["Ti", "1b", 0, 0.658, 0.5], ["Ti", "1c", 0.5, 0.5131, 0], ["Sn", "1d", 0.5, 0.1578, 0.5], ["O", "2e", 0.2188, 0.9296, 0.6772], ["O", "2e", 0.2324, 0.7054, 0.175], ["O", "2e", 0.2651, 0.2091, 0.155], ["O", "2e", 0.2694, 0.4453, 0.6739]], "relaxed_in": "r²SCAN", "starting_structure": "a calculated one from the Alexandria database"}, "ground_state": {"method": "r²SCAN", "program": "dft", "energy_above_hull_meV_per_atom": 23, "magnetic_order": "none"}, "notes_on_the_results": {"notes": ["The bands have a gap of 2.85 eV, against a gap of 2.85 eV without spin–orbit coupling.", "Within 0.3 eV of their bottom, the conduction bands have minima at the zone-boundary point k = (0, 0, 0.5) (one valley) and at the zone-boundary point k = (0, 0.5, 0) (one valley, 0.23 eV higher). Here k is in the reciprocal axes of the conventional cell. Valleys with a barrier of under 15 meV between them count as one.", "The highest power factor is sought among the dopings of 10¹⁷ to 10²¹ per cm³ that give the coefficient the carriers' own sign, and leave the Fermi level within 0.5 eV of the gap. At 900 K it is still rising at one of those limits."], "on_the_method": {"known_error": "In our only tests with gaps over 1 eV in r²SCAN, on three oxides and TiCoSb, whose gaps reach 2.2 eV, it fell short of all 14 measured coefficients, typically by a third."}}, "run_times": {"this_property": ["r²SCAN+SOC single point with band energies, 2 runs (12 atoms, 72 k-points): 23 s (bands at 93 k-points) and 26 s (bands at 150 k-points) on 16 vCPUs (AMD EPYC).", "BoltzTraP2, band interpolation and Boltzmann transport (12 atoms, 26 bands, 203 irreducible k-points): 10 s on 4 vCPUs (Intel Xeon).", "BoltzTraP2, band interpolation and search for valleys (12 atoms, 26 bands, 203 irreducible k-points): 2 s on 4 vCPUs (Intel Xeon).", "Together these used 14 vCPU-minutes."]}}